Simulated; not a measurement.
{"formula": "KCeMnTe3", "space_group": "Cmcm", "property": "relaxed structure and formation energy", "method": {"name": "r²SCAN+rVV10", "program": "dft"}, "notes": ["A learned potential took the relaxation's first steps, and DFT finished it. No distortion of lower symmetry was looked for, except any that an order of spins or orbitals brings, so the crystal may be unstable against one.", "The values with spin–orbit coupling rest on a further run, with no atom moved and the spins started along c. All the others leave it out.", "The hull is built from a list of measured and predicted phases of these elements, in the same method. Most of those were relaxed by a learned potential and then loosely by DFT, which in a few left the potential's cell as it was.", "In our tests the cohesive energies of 22 transition metals missed by 0.4 eV per atom on average, and a compound carries its elements' errors in proportion.", "A label such as Te1 counts that element's sites, in the structure's order.", "The formation energy is relative to bcc K, fcc Ce, antiferromagnetic δ-Mn (lower in r²SCAN+rVV10 than its usual form) and trigonal Te.", "Our list of phases has no other structure of this formula, so none was compared.", "r²SCAN leaves the 4f electron of trivalent Ce at the Fermi level, which can make an insulator a metal. A partly filled 4f shell has several states in r²SCAN, and a calculation can end in one that is up to 0.1 eV per atom above the lowest.", "Its gap is called direct or indirect in the zone of the magnetic cell, which is twice as large as the crystal's primitive cell and folds its bands.", "r²SCAN+rVV10 can choose the wrong magnetic order, or give one to a crystal that really has none.", "The moment on Ce is the spin alone, without the orbital moment, which opposes the spin and is usually larger."], "caution": "Some of these results are doubtful; see the notes after them.", "structure": {"cell": {"a": 4.538, "b": 15.238, "c": 12.098}, "sites": [["K", "4c", 0, 0.2508, 0.25], ["Ce", "4a", 0, 0, 0], ["Mn", "4c", 0, 0.5354, 0.25], ["Te", "4c", 0, 0.9297, 0.25], ["Te", "8f", 0, 0.3632, 0.5673]], "relaxed_in": "r²SCAN+rVV10", "before_relaxation": {"source": "a calculated one from the Open Quantum Materials Database", "space_group": "Cmcm", "cell": {"a": 4.55, "b": 15.732, "c": 12.203}, "sites": [["K", "4c", 0, 0.2512, 0.25], ["Ce", "4a", 0, 0, 0], ["Mn", "4c", 0, 0.5362, 0.25], ["Te", "4c", 0, 0.931, 0.25], ["Te", "8f", 0, 0.3649, 0.5697]]}}, "values": {"formation_energy_eV_per_atom": -1.289, "energy_above_hull_meV_per_atom": 11, "cohesive_energy_eV_per_atom": 4.0, "band_gap_eV": 0.98, "gap_is_direct": true, "least_direct_gap_eV": 0.98, "density_g_per_cm3": 4.9, "volume_Å3_per_atom": 34.85, "magnetic_order": "antiferromagnetic", "kind_of_order_is_decided_in_this_method": true, "net_moment_μB_per_formula_unit": 0.0, "formation_energy_with_spin_orbit_eV_per_atom": -1.281, "band_gap_with_spin_orbit_eV": 0.94, "dimensions_of_bonding": 3, "is_polar": false, "nearest_neighbours_Å": {"Mn–Te": 2.7, "Ce–Te": 3.19, "K–Te": 3.55}, "neighbours": {"K": "8 Te (2 at 3.55, 4 at 3.61 and 2 at 4.20 Å) and 2 Mn at 3.99 Å [1 more Te at 4.89 Å]", "Ce": "6 Te (4 at 3.19 and 2 at 3.21 Å) [CeTe₆ octahedron]", "Mn": "4 Te (2 at 2.70 and 2 at 2.78 Å) [MnTe₄ tetrahedron]", "Te1": "2 Mn at 2.78 Å (109° apart), 2 Ce at 3.21 Å and 2 K at 3.55 Å", "Te2": "1 Mn at 2.70 Å, 2 Ce at 3.19 Å and 3 K (2 at 3.61 and 1 at 4.20 Å)"}, "shortest_distances_of_other_pairs_Å": {"Ce–Mn": 3.82}, "lowest_mixture_of_other_formulas": [{"formula": "KCeTe2", "space_group": "R-3m", "share_of_atoms": 0.667, "formation_energy_eV_per_atom": -1.666, "structure_is_by_analogy": true}, {"formula": "MnTe", "space_group": "P4/nmm", "share_of_atoms": 0.333, "formation_energy_eV_per_atom": -0.568, "structure_is_from": "our own calculations"}], "energy_above_that_mixture_meV_per_atom": 11}, "notes_on_the_results": {"notes": ["Through its 6 Te, Ce shares edges with 2 Ce and 4 Mn, and corners with 2 Ce (Ce–Te–Ce 141°). Through its 4 Te, Mn shares edges with 4 Ce, and corners with 2 Mn (Mn–Te–Mn 109°). That count leaves out K.", "The MnTe in the mixture lies 12 meV per atom below its usual form, which is in space group P6_3/mmc (COD 1537607).", "Beside the open 4f shell of trivalent Ce, the gap in r²SCAN+rVV10 usually opens at the 4f levels, and one of this size was typically a third of HSE06's in our tests."], "on_the_method": {"known_error": "On compounds with a large volume per atom in our tests, it missed measured formation enthalpies by 0.06 eV per atom and volumes by 1.7% on average. Its competing phases and elements may have used any of our builds. Put on one zero, their energies agreed within 0.13 meV per atom in nine of ten, but about one magnetic run in fifty ended in another state."}}, "run_times": {"relaxation_and_ground_state": ["The learned potential PET-OMat, first guess at the structure, which DFT may not use (12 atoms): 9 s on 4 vCPUs (AMD EPYC).", "r²SCAN+rVV10 single point (12 atoms, 24 k-points, spin-polarised): 4.3 min on 4 vCPUs (Intel Xeon).", "r²SCAN+rVV10 single point, 13 runs (spin-polarised): from 40 s (12 atoms, 80 k-points, light settings) to 2.1 min (24 atoms, 40 k-points, light settings) on 16 vCPUs (Intel Xeon), summing to 16 min.", "r²SCAN+rVV10 relaxation, 3 runs (spin-polarised): from 86 s (12 atoms, 96 k-points, 2 steps) to 21 min (24 atoms, 48 k-points, 4 steps) on 16 vCPUs, summing to 31 min.", "r²SCAN+rVV10 single point with band energies, 3 runs (24 atoms, spin-polarised): from 4.4 min (48 k-points, bands at 52 k-points) to 22 min (48 k-points, bands at 88 k-points) on 16 vCPUs, summing to 32 min.", "r²SCAN+rVV10+SOC single point with band energies (24 atoms, 20 k-points, bands at 13 k-points): 5.0 min on 16 vCPUs (Intel Xeon).", "Together these used 23 vCPU-hours."]}}